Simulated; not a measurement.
{"material": "amorphous Ta₀.₈La₀.₂O₂.₃ on 4H-SiC", "family": "amorphous insulators on GaN and silicon carbide", "design": {"channel": "4H-SiC", "host": "Ta", "guest": "La", "share": 0.2, "nitrogen": 0}, "what": "one periodic stack of amorphous Ta₀.₈La₀.₂O₂.₃ and 4H-SiC(0001), with two interfaces", "formula": "La6Ta24C120H24O81Si120", "method": "Quenched from the melt with the learned potential PET-MAD, and partly relaxed in r²SCAN with the channel's inner planes held. The barriers use this stack's line-up, HSE06 edges for the channel, and dielectric-dependent PBE0 edges for the vibrating glass. The channel is two mirrored halves, whose backs are capped with hydrogen and face each other across a gap.", "check_against_measurements": {"summary": "Barriers for holes were compared with 18 photoemission values from three groups, mostly of simple oxides on GaN. A change of insulator within one group's values was 0.63 eV off, against 1.03 eV for predicting no change, but among the metal oxides alone it was hardly better than predicting no change. Barriers for electrons failed the same check (1.6 eV off, no better than no change), and oxynitrides, the interface's own dipole and the other properties are unchecked.", "properties": {"barrier for holes": {"bar": "missed, with an error in a change of 0.63 eV, where 0.5 was allowed and predicting no change gives 1.03", "least_change_taken_as_resolved": "0.65 eV"}}, "failed": {"barrier for electrons": "an error in a change of 1.63 eV, against a bar of 0.50 and 1.60 for predicting no change"}}, "known_limit": "Against 12 measured cases on GaN and SiC, ten of this method's conduction edges were within about 0.8 eV, as often high as low. MgO's was about 3 eV too low, and that of an oxide of Al and Ti 1.5 eV too high. So a change in the barrier for electrons between insulators was no better than predicting none.", "caveats": ["By our own rule, a cell is partly crystallised if its cations' strongest Bragg peak is over half a perfect crystal's. Glassy ones have 0.15 to 0.4 of it, and some lie between.", "The hybrid's gaps of these glasses can miss those of real films by about 2 eV either way. Silica's is 9.9 eV against a measured 8.9 (Afanas'ev and Stesmans, 2000), and MgO's barriers on GaN are 2.3 eV for holes and 0.1 for electrons, against a measured 1.2 and 2.8 (Supardan and colleagues, 2019)."], "quench_ps": 13.8, "partly_crystallised": false, "strongest_bragg_peak_of_the_cations": 0.251, "barriers_ev": {"electrons": 0.418, "holes": 2.134}, "r2scan_gap_at_one_k_point_ev": 2.565, "largest_force_left_ev_angstrom": 0.194, "structure_from_learned_potential": {"lattice_angstrom": [[9.228, 5.328, 0.0], [-9.228, 5.328, 0.0], [0.0, 0.0, 46.739]], "sites_fractional": [["Si", 0.0058, 0.5117, 0.588], ["Si", 0.1699, 0.8378, 0.5858], ["Si", 0.0016, 0.0011, 0.5861], ["Si", 0.1647, 0.3351, 0.5862], ["Si", 0.3339, 0.6649, 0.5851], ["Si", 0.3287, 0.1694, 0.5859], ["Si", 0.4983, 0.4988, 0.5878], ["Si", 0.665, 0.8378, 0.5866], ["Si", 0.5006, 0.0062, 0.5845], ["Si", 0.6725, 0.3403, 0.5875], ["Si", 0.8295, 0.6716, 0.588], ["Si", 0.8321, 0.1695, 0.5866], ["C", 0.1707, 0.6717, 0.5724], ["C", 0.3334, 0.0048, 0.5726], ["C", 0.1643, 0.1694, 0.572], ["C", 0.3324, 0.4986, 0.5728], ["C", 0.4994, 0.8363, 0.5728], ["C", 0.501, 0.3341, 0.5737], ["C", 0.663, 0.6697, 0.5736], ["C", 0.8336, 0.0025, 0.5736], ["C", 0.6688, 0.1716, 0.5725], ["C", 0.8365, 0.5071, 0.5737], ["C", 0.0006, 0.8344, 0.5734], ["C", 0.9987, 0.3381, 0.5744], ["Si", 0.1669, 0.6673, 0.5323], ["Si", 0.3332, 0.0009, 0.5322], ["Si", 0.1663, 0.1673, 0.5322], ["Si", 0.3332, 0.4993, 0.5325], ["Si", 0.4999, 0.8335, 0.5323], ["Si", 0.5004, 0.3337, 0.533], ["Si", 0.6659, 0.667, 0.533], ["Si", 0.8333, 0.0003, 0.5327], ["Si", 0.6674, 0.1681, 0.5323], ["Si", 0.834, 0.5014, 0.5332], ["Si", 0.9998, 0.8329, 0.5328], ["Si", 0.9994, 0.3343, 0.5331], ["C", 0.1667, 0.5, 0.5191], ["C", 0.3333, 0.8333, 0.5191], ["C", 0.1667, 1.0, 0.5191], ["C", 0.3333, 0.3333, 0.5191], ["C", 0.5, 0.6667, 0.5191], ["C", 0.5, 0.1667, 0.5191], ["C", 0.6667, 0.5, 0.5191], ["C", 0.8333, 0.8333, 0.5191], ["C", 0.6667, 1.0, 0.5191], ["C", 0.8333, 0.3333, 0.5191], ["C", 0.0, 0.6667, 0.5191], ["C", 0.0, 0.1667, 0.5191], ["Si", 0.1667, 0.5, 0.4786], ["Si", 0.3333, 0.8333, 0.4786], ["Si", 0.1667, 1.0, 0.4786], ["Si", 0.3333, 0.3333, 0.4786], ["Si", 0.5, 0.6667, 0.4786], ["Si", 0.5, 0.1667, 0.4786], ["Si", 0.6667, 0.5, 0.4786], ["Si", 0.8333, 0.8333, 0.4786], ["Si", 0.6667, 1.0, 0.4786], ["Si", 0.8333, 0.3333, 0.4786], ["Si", 0.0, 0.6667, 0.4786], ["Si", 0.0, 0.1667, 0.4786], ["C", 0.1667, 0.6667, 0.4651], ["C", 0.3333, 0.0, 0.4651], ["C", 0.1667, 0.1667, 0.4651], ["C", 0.3333, 0.5, 0.4651], ["C", 0.5, 0.8333, 0.4651], ["C", 0.5, 0.3333, 0.4651], ["C", 0.6667, 0.6667, 0.4651], ["C", 0.8333, 0.0, 0.4651], ["C", 0.6667, 0.1667, 0.4651], ["C", 0.8333, 0.5, 0.4651], ["C", 0.0, 0.8333, 0.4651], ["C", 0.0, 0.3333, 0.4651], ["Si", 0.1667, 0.6667, 0.4247], ["Si", 0.3333, 0.0, 0.4247], ["Si", 0.1667, 0.1667, 0.4247], ["Si", 0.3333, 0.5, 0.4247], ["Si", 0.5, 0.8333, 0.4247], ["Si", 0.5, 0.3333, 0.4247], ["Si", 0.6667, 0.6667, 0.4247], ["Si", 0.8333, 0.0, 0.4247], ["Si", 0.6667, 0.1667, 0.4247], ["Si", 0.8333, 0.5, 0.4247], ["Si", 0.0, 0.8333, 0.4247], ["Si", 0.0, 0.3333, 0.4247], ["C", 1.0, 0.5, 0.4114], ["C", 0.1667, 0.8333, 0.4114], ["C", 0.0, 0.0, 0.4114], ["C", 0.1667, 0.3333, 0.4114], ["C", 0.3333, 0.6667, 0.4114], ["C", 0.3333, 0.1667, 0.4114], ["C", 0.5, 0.5, 0.4114], ["C", 0.6667, 0.8333, 0.4114], ["C", 0.5, 1.0, 0.4114], ["C", 0.6667, 0.3333, 0.4114], ["C", 0.8333, 0.6667, 0.4114], ["C", 0.8333, 0.1667, 0.4114], ["Si", 1.0, 0.5, 0.3708], ["Si", 0.1667, 0.8333, 0.3708], ["Si", 0.0, 0.0, 0.3708], ["Si", 0.1667, 0.3333, 0.3708], ["Si", 0.3333, 0.6667, 0.3708], ["Si", 0.3333, 0.1667, 0.3708], ["Si", 0.5, 0.5, 0.3708], ["Si", 0.6667, 0.8333, 0.3708], ["Si", 0.5, 1.0, 0.3708], ["Si", 0.6667, 0.3333, 0.3708], ["Si", 0.8333, 0.6667, 0.3708], ["Si", 0.8333, 0.1667, 0.3708], ["C", 0.1667, 0.6667, 0.3573], ["C", 0.3333, 0.0, 0.3573], ["C", 0.1667, 0.1667, 0.3573], ["C", 0.3333, 0.5, 0.3573], ["C", 0.5, 0.8333, 0.3573], ["C", 0.5, 0.3333, 0.3573], ["C", 0.6667, 0.6667, 0.3573], ["C", 0.8333, 0.0, 0.3573], ["C", 0.6667, 0.1667, 0.3573], ["C", 0.8333, 0.5, 0.3573], ["C", 0.0, 0.8333, 0.3573], ["C", 0.0, 0.3333, 0.3573], ["H", 0.1667, 0.6667, 0.3345], ["H", 0.3333, 0.0, 0.3345], ["H", 0.1667, 0.1667, 0.3345], ["H", 0.3333, 0.5, 0.3345], ["H", 0.5, 0.8333, 0.3345], ["H", 0.5, 0.3333, 0.3345], ["H", 0.6667, 0.6667, 0.3345], ["H", 0.8333, 0.0, 0.3345], ["H", 0.6667, 0.1667, 0.3345], ["H", 0.8333, 0.5, 0.3345], ["H", 0.0, 0.8333, 0.3345], ["H", 0.0, 0.3333, 0.3345], ["Si", 0.0017, 0.499, 0.9993], ["Si", 0.1631, 0.8291, 0.9988], ["Si", 0.0033, 0.0004, 0.0004], ["Si", 0.1656, 0.3315, 0.0008], ["Si", 0.3333, 0.6648, 0.0021], ["Si", 0.3341, 0.1672, 0.0009], ["Si", 0.5012, 0.4996, 0.0003], ["Si", 0.6637, 0.8316, 0.0003], ["Si", 0.4967, 0.9948, 0.9993], ["Si", 0.664, 0.3328, 0.0], ["Si", 0.8313, 0.6701, 0.9984], ["Si", 0.8348, 0.167, 0.9998], ["C", 0.165, 0.6644, 0.0136], ["C", 0.3316, 0.9981, 0.0127], ["C", 0.1677, 0.1671, 0.0141], ["C", 0.3332, 0.4969, 0.0136], ["C", 0.5001, 0.8331, 0.0145], ["C", 0.4995, 0.3332, 0.0142], ["C", 0.666, 0.6665, 0.0136], ["C", 0.8333, 0.999, 0.0126], ["C", 0.6653, 0.1648, 0.0122], ["C", 0.8343, 0.5019, 0.0115], ["C", 0.9981, 0.8317, 0.0132], ["C", 0.0, 0.3334, 0.0138], ["Si", 0.1658, 0.6662, 0.0538], ["Si", 0.3329, 0.9994, 0.0534], ["Si", 0.1669, 0.1668, 0.0542], ["Si", 0.3333, 0.4991, 0.054], ["Si", 0.5003, 0.8337, 0.0543], ["Si", 0.4998, 0.3334, 0.0541], ["Si", 0.6668, 0.6667, 0.0538], ["Si", 0.8333, 0.9997, 0.0535], ["Si", 0.6662, 0.1661, 0.0533], ["Si", 0.8339, 0.5009, 0.0531], ["Si", 0.9994, 0.8327, 0.0535], ["Si", 0.0001, 0.3337, 0.054], ["C", 0.1667, 0.5, 0.0672], ["C", 0.3333, 0.8333, 0.0672], ["C", 0.1667, 1.0, 0.0672], ["C", 0.3333, 0.3333, 0.0672], ["C", 0.5, 0.6667, 0.0672], ["C", 0.5, 0.1667, 0.0672], ["C", 0.6667, 0.5, 0.0672], ["C", 0.8333, 0.8333, 0.0672], ["C", 0.6667, 1.0, 0.0672], ["C", 0.8333, 0.3333, 0.0672], ["C", 0.0, 0.6667, 0.0672], ["C", 0.0, 0.1667, 0.0672], ["Si", 0.1667, 0.5, 0.1077], ["Si", 0.3333, 0.8333, 0.1077], ["Si", 0.1667, 1.0, 0.1077], ["Si", 0.3333, 0.3333, 0.1077], ["Si", 0.5, 0.6667, 0.1077], ["Si", 0.5, 0.1667, 0.1077], ["Si", 0.6667, 0.5, 0.1077], ["Si", 0.8333, 0.8333, 0.1077], ["Si", 0.6667, 1.0, 0.1077], ["Si", 0.8333, 0.3333, 0.1077], ["Si", 0.0, 0.6667, 0.1077], ["Si", 0.0, 0.1667, 0.1077], ["C", 0.1667, 0.6667, 0.1212], ["C", 0.3333, 0.0, 0.1212], ["C", 0.1667, 0.1667, 0.1212], ["C", 0.3333, 0.5, 0.1212], ["C", 0.5, 0.8333, 0.1212], ["C", 0.5, 0.3333, 0.1212], ["C", 0.6667, 0.6667, 0.1212], ["C", 0.8333, 0.0, 0.1212], ["C", 0.6667, 0.1667, 0.1212], ["C", 0.8333, 0.5, 0.1212], ["C", 0.0, 0.8333, 0.1212], ["C", 0.0, 0.3333, 0.1212], ["Si", 0.1667, 0.6667, 0.1616], ["Si", 0.3333, 0.0, 0.1616], ["Si", 0.1667, 0.1667, 0.1616], ["Si", 0.3333, 0.5, 0.1616], ["Si", 0.5, 0.8333, 0.1616], ["Si", 0.5, 0.3333, 0.1616], ["Si", 0.6667, 0.6667, 0.1616], ["Si", 0.8333, 0.0, 0.1616], ["Si", 0.6667, 0.1667, 0.1616], ["Si", 0.8333, 0.5, 0.1616], ["Si", 0.0, 0.8333, 0.1616], ["Si", 0.0, 0.3333, 0.1616], ["C", 1.0, 0.5, 0.175], ["C", 0.1667, 0.8333, 0.175], ["C", 0.0, 0.0, 0.175], ["C", 0.1667, 0.3333, 0.175], ["C", 0.3333, 0.6667, 0.175], ["C", 0.3333, 0.1667, 0.175], ["C", 0.5, 0.5, 0.175], ["C", 0.6667, 0.8333, 0.175], ["C", 0.5, 1.0, 0.175], ["C", 0.6667, 0.3333, 0.175], ["C", 0.8333, 0.6667, 0.175], ["C", 0.8333, 0.1667, 0.175], ["Si", 1.0, 0.5, 0.2155], ["Si", 0.1667, 0.8333, 0.2155], ["Si", 0.0, 0.0, 0.2155], ["Si", 0.1667, 0.3333, 0.2155], ["Si", 0.3333, 0.6667, 0.2155], ["Si", 0.3333, 0.1667, 0.2155], ["Si", 0.5, 0.5, 0.2155], ["Si", 0.6667, 0.8333, 0.2155], ["Si", 0.5, 1.0, 0.2155], ["Si", 0.6667, 0.3333, 0.2155], ["Si", 0.8333, 0.6667, 0.2155], ["Si", 0.8333, 0.1667, 0.2155], ["C", 0.1667, 0.6667, 0.229], ["C", 0.3333, 0.0, 0.229], ["C", 0.1667, 0.1667, 0.229], ["C", 0.3333, 0.5, 0.229], ["C", 0.5, 0.8333, 0.229], ["C", 0.5, 0.3333, 0.229], ["C", 0.6667, 0.6667, 0.229], ["C", 0.8333, 0.0, 0.229], ["C", 0.6667, 0.1667, 0.229], ["C", 0.8333, 0.5, 0.229], ["C", 0.0, 0.8333, 0.229], ["C", 0.0, 0.3333, 0.229], ["H", 0.1667, 0.6667, 0.2519], ["H", 0.3333, 0.0, 0.2519], ["H", 0.1667, 0.1667, 0.2519], ["H", 0.3333, 0.5, 0.2519], ["H", 0.5, 0.8333, 0.2519], ["H", 0.5, 0.3333, 0.2519], ["H", 0.6667, 0.6667, 0.2519], ["H", 0.8333, 0.0, 0.2519], ["H", 0.6667, 0.1667, 0.2519], ["H", 0.8333, 0.5, 0.2519], ["H", 0.0, 0.8333, 0.2519], ["H", 0.0, 0.3333, 0.2519], ["O", 0.1091, 0.4201, 0.906], ["Ta", 0.6345, 0.6222, 0.8326], ["O", 0.8106, 0.1513, 0.6225], ["O", 0.7999, 0.8171, 0.9098], ["O", 0.492, 0.4906, 0.6222], ["O", 0.1302, 0.6714, 0.6743], ["O", 0.6448, 0.3346, 0.9657], ["O", 0.9729, 0.1458, 0.7311], ["O", 0.7005, 0.9544, 0.6824], ["O", 0.4954, 0.6836, 0.9204], ["O", 0.7796, 0.0461, 0.8796], ["Ta", 0.1831, 0.8868, 0.7339], ["O", 0.8137, 0.8166, 0.829], ["O", 0.6141, 0.7394, 0.8632], ["O", 0.3046, 0.1645, 0.6207], ["Ta", 0.7758, 0.7998, 0.7729], ["O", 0.1905, 0.845, 0.6214], ["O", 0.6102, 0.1273, 0.6732], ["O", 0.3149, 0.5755, 0.7683], ["Ta", 0.291, 0.0586, 0.802], ["O", 0.8423, 0.4699, 0.703], ["O", 0.1588, 0.979, 0.9152], ["O", 0.6063, 0.8222, 0.7817], ["Ta", 0.6667, 0.6878, 0.9365], ["O", 0.7673, 0.8692, 0.7359], ["O", 0.4381, 0.8498, 0.6635], ["La", 0.8751, 0.5643, 0.6567], ["Ta", 0.5354, 0.9807, 0.7046], ["O", 0.3332, 0.2922, 0.9194], ["O", 0.6567, 0.3775, 0.7535], ["Ta", 0.1403, 0.1714, 0.6451], ["O", 0.829, 0.7873, 0.6807], ["Ta", 0.6817, 0.2488, 0.7782], ["Ta", 0.4414, 0.7592, 0.7582], ["O", 0.6566, 0.6151, 0.7929], ["Ta", 0.0054, 0.3305, 0.9409], ["O", 0.1493, 0.813, 0.9649], ["O", 0.8528, 0.1818, 0.965], ["O", 0.7539, 0.3519, 0.8104], ["Ta", 0.9867, 0.2252, 0.8791], ["O", 0.3403, 0.6669, 0.9678], ["Ta", 0.9531, 0.1547, 0.7694], ["O", 0.0057, 0.4832, 0.9632], ["Ta", 0.6548, 0.1359, 0.8963], ["O", 0.8421, 0.6883, 0.754], ["O", 0.9756, 0.6064, 0.8314], ["Ta", 0.1073, 0.8125, 0.8456], ["O", 0.2574, 0.7234, 0.9185], ["O", 0.153, 0.3238, 0.965], ["O", 0.5097, 0.0152, 0.6197], ["La", 0.1101, 0.593, 0.7887], ["O", 0.6895, 0.5069, 0.8507], ["O", 0.0141, 0.0071, 0.6208], ["O", 0.9058, 0.4069, 0.7615], ["O", 0.1565, 0.3235, 0.6218], ["Ta", 0.8279, 0.8865, 0.8686], ["La", 0.5921, 0.6598, 0.6587], ["O", 0.2556, 0.0174, 0.8421], ["O", 0.5483, 0.2074, 0.9166], ["Ta", 0.8476, 0.519, 0.7394], ["O", 0.4309, 0.4965, 0.8313], ["O", 0.6102, 0.0907, 0.736], ["O", 0.4849, 0.9694, 0.9645], ["O", 0.4873, 0.1255, 0.7938], ["O", 0.3241, 0.8376, 0.7637], ["O", 0.895, 0.5184, 0.8881], ["Ta", 0.6538, 0.0162, 0.645], ["O", 0.6563, 0.8573, 0.6225], ["O", 0.482, 0.786, 0.7188], ["O", 0.9874, 0.0994, 0.6725], ["Ta", 0.4283, 0.8077, 0.9379], ["O", 0.6875, 0.3476, 0.6221], ["O", 0.0253, 0.162, 0.9185], ["O", 0.6344, 0.5134, 0.9176], ["O", 0.7772, 0.1324, 0.7806], ["La", 0.4986, 0.2689, 0.6559], ["O", 0.9698, 0.8138, 0.8717], ["O", 0.0894, 0.3168, 0.7909], ["O", 0.6512, 0.8189, 0.965], ["La", 0.3106, 0.6073, 0.8777], ["O", 0.0556, 0.9303, 0.7146], ["Ta", 0.234, 0.3744, 0.8225], ["O", 0.8173, 0.6818, 0.963], ["O", 0.9941, 0.0702, 0.8588], ["O", 0.1867, 0.3275, 0.8607], ["O", 0.2711, 0.2227, 0.806], ["O", 0.2229, 0.0241, 0.7622], ["Ta", 0.8916, 0.9526, 0.7014], ["O", 0.2162, 0.7572, 0.8654], ["O", 0.9393, 0.3296, 0.8537], ["O", 0.3375, 0.182, 0.9655], ["Ta", 0.1665, 0.1224, 0.936], ["O", 0.6615, 0.2313, 0.8633], ["O", 0.2201, 0.544, 0.8269], ["Ta", 0.2539, 0.743, 0.6449], ["O", 0.1471, 0.8409, 0.8039], ["O", 0.6302, 0.4899, 0.6732], ["La", 0.0315, 0.7253, 0.9222], ["O", 0.9421, 0.9839, 0.7833], ["O", 0.5136, 0.5015, 0.965], ["Ta", 0.8314, 0.4383, 0.8532], ["O", 0.8427, 0.2546, 0.9124], ["O", 0.3312, 0.6531, 0.6205], ["O", 0.342, 0.9553, 0.7083], ["O", 0.5224, 0.9416, 0.9054], ["O", 0.2794, 0.234, 0.6728], ["O", 0.029, 0.0138, 0.966], ["Ta", 0.5124, 0.3379, 0.9372], ["O", 0.0668, 0.6845, 0.7407], ["O", 0.8162, 0.6811, 0.6222], ["O", 0.0323, 0.5436, 0.6222]]}, "structure_after_r2scan": {"lattice_angstrom": [[9.228, 5.328, 0.0], [-9.228, 5.328, 0.0], [0.0, 0.0, 46.739]], "sites_fractional": [["Si", 0.0056, 0.5108, 0.5877], ["Si", 0.1697, 0.8372, 0.5854], ["Si", 0.0013, 0.9999, 0.5859], ["Si", 0.1649, 0.3348, 0.5859], ["Si", 0.3333, 0.6634, 0.5849], ["Si", 0.3293, 0.1688, 0.5856], ["Si", 0.498, 0.4983, 0.5876], ["Si", 0.6643, 0.8364, 0.5859], ["Si", 0.5, 0.0054, 0.584], ["Si", 0.6717, 0.3387, 0.5876], ["Si", 0.8294, 0.6699, 0.5875], ["Si", 0.8312, 0.1679, 0.5863], ["C", 0.1702, 0.6709, 0.5722], ["C", 0.333, 0.0041, 0.5723], ["C", 0.1643, 0.1688, 0.572], ["C", 0.3324, 0.4979, 0.5725], ["C", 0.4984, 0.8352, 0.5726], ["C", 0.5011, 0.3337, 0.5737], ["C", 0.6631, 0.6687, 0.5734], ["C", 0.8337, 0.0016, 0.5735], ["C", 0.6686, 0.1708, 0.5724], ["C", 0.836, 0.5053, 0.5738], ["C", 0.0003, 0.8335, 0.5733], ["C", 0.9984, 0.3372, 0.5745], ["Si", 0.1668, 0.6672, 0.5322], ["Si", 0.3331, 0.0008, 0.5321], ["Si", 0.1663, 0.1672, 0.5321], ["Si", 0.3332, 0.4991, 0.5324], ["Si", 0.4996, 0.8332, 0.5322], ["Si", 0.5004, 0.3335, 0.533], ["Si", 0.6658, 0.6668, 0.5329], ["Si", 0.8334, 0.0001, 0.5326], ["Si", 0.6674, 0.168, 0.5323], ["Si", 0.8339, 0.501, 0.5332], ["Si", 0.9999, 0.8328, 0.5327], ["Si", 0.9993, 0.3341, 0.533], ["C", 0.1667, 0.5, 0.5191], ["C", 0.3333, 0.8333, 0.5191], ["C", 0.1667, 1.0, 0.5191], ["C", 0.3333, 0.3333, 0.5191], ["C", 0.5, 0.6667, 0.5191], ["C", 0.5, 0.1667, 0.5191], ["C", 0.6667, 0.5, 0.5191], ["C", 0.8333, 0.8333, 0.5191], ["C", 0.6667, 1.0, 0.5191], ["C", 0.8333, 0.3333, 0.5191], ["C", 0.0, 0.6667, 0.5191], ["C", 0.0, 0.1667, 0.5191], ["Si", 0.1667, 0.5, 0.4786], ["Si", 0.3333, 0.8333, 0.4786], ["Si", 0.1667, 1.0, 0.4786], ["Si", 0.3333, 0.3333, 0.4786], ["Si", 0.5, 0.6667, 0.4786], ["Si", 0.5, 0.1667, 0.4786], ["Si", 0.6667, 0.5, 0.4786], ["Si", 0.8333, 0.8333, 0.4786], ["Si", 0.6667, 1.0, 0.4786], ["Si", 0.8333, 0.3333, 0.4786], ["Si", 0.0, 0.6667, 0.4786], ["Si", 0.0, 0.1667, 0.4786], ["C", 0.1667, 0.6667, 0.4651], ["C", 0.3333, 0.0, 0.4651], ["C", 0.1667, 0.1667, 0.4651], ["C", 0.3333, 0.5, 0.4651], ["C", 0.5, 0.8333, 0.4651], ["C", 0.5, 0.3333, 0.4651], ["C", 0.6667, 0.6667, 0.4651], ["C", 0.8333, 0.0, 0.4651], ["C", 0.6667, 0.1667, 0.4651], ["C", 0.8333, 0.5, 0.4651], ["C", 0.0, 0.8333, 0.4651], ["C", 0.0, 0.3333, 0.4651], ["Si", 0.1667, 0.6667, 0.4247], ["Si", 0.3333, 0.0, 0.4247], ["Si", 0.1667, 0.1667, 0.4247], ["Si", 0.3333, 0.5, 0.4247], ["Si", 0.5, 0.8333, 0.4247], ["Si", 0.5, 0.3333, 0.4247], ["Si", 0.6667, 0.6667, 0.4247], ["Si", 0.8333, 0.0, 0.4247], ["Si", 0.6667, 0.1667, 0.4247], ["Si", 0.8333, 0.5, 0.4247], ["Si", 0.0, 0.8333, 0.4247], ["Si", 0.0, 0.3333, 0.4247], ["C", 1.0, 0.5, 0.4114], ["C", 0.1667, 0.8333, 0.4114], ["C", 0.0, 0.0, 0.4114], ["C", 0.1667, 0.3333, 0.4114], ["C", 0.3333, 0.6667, 0.4114], ["C", 0.3333, 0.1667, 0.4114], ["C", 0.5, 0.5, 0.4114], ["C", 0.6667, 0.8333, 0.4114], ["C", 0.5, 1.0, 0.4114], ["C", 0.6667, 0.3333, 0.4114], ["C", 0.8333, 0.6667, 0.4114], ["C", 0.8333, 0.1667, 0.4114], ["Si", 1.0, 0.5, 0.3708], ["Si", 0.1667, 0.8333, 0.3708], ["Si", 0.0, 0.0, 0.3708], ["Si", 0.1667, 0.3333, 0.3708], ["Si", 0.3333, 0.6667, 0.3708], ["Si", 0.3333, 0.1667, 0.3708], ["Si", 0.5, 0.5, 0.3708], ["Si", 0.6667, 0.8333, 0.3708], ["Si", 0.5, 1.0, 0.3708], ["Si", 0.6667, 0.3333, 0.3708], ["Si", 0.8333, 0.6667, 0.3708], ["Si", 0.8333, 0.1667, 0.3708], ["C", 0.1667, 0.6667, 0.3573], ["C", 0.3333, 0.0, 0.3573], ["C", 0.1667, 0.1667, 0.3573], ["C", 0.3333, 0.5, 0.3573], ["C", 0.5, 0.8333, 0.3573], ["C", 0.5, 0.3333, 0.3573], ["C", 0.6667, 0.6667, 0.3573], ["C", 0.8333, 0.0, 0.3573], ["C", 0.6667, 0.1667, 0.3573], ["C", 0.8333, 0.5, 0.3573], ["C", 0.0, 0.8333, 0.3573], ["C", 0.0, 0.3333, 0.3573], ["H", 0.1667, 0.6667, 0.3345], ["H", 0.3333, 0.0, 0.3345], ["H", 0.1667, 0.1667, 0.3345], ["H", 0.3333, 0.5, 0.3345], ["H", 0.5, 0.8333, 0.3345], ["H", 0.5, 0.3333, 0.3345], ["H", 0.6667, 0.6667, 0.3345], ["H", 0.8333, 0.0, 0.3345], ["H", 0.6667, 0.1667, 0.3345], ["H", 0.8333, 0.5, 0.3345], ["H", 0.0, 0.8333, 0.3345], ["H", 0.0, 0.3333, 0.3345], ["Si", 0.0024, 0.4975, 0.9994], ["Si", 0.1637, 0.8276, 0.9993], ["Si", 0.0044, 0.9988, 0.0005], ["Si", 0.1669, 0.33, 0.0009], ["Si", 0.333, 0.6627, 0.002], ["Si", 0.3359, 0.1659, 0.0013], ["Si", 0.5018, 0.4975, 0.0003], ["Si", 0.6631, 0.8293, 0.0004], ["Si", 0.497, 0.9926, 0.9992], ["Si", 0.6653, 0.3312, 0.0003], ["Si", 0.8322, 0.6686, 0.9989], ["Si", 0.8354, 0.1653, 0.9996], ["C", 0.1657, 0.6628, 0.0137], ["C", 0.3327, 0.9968, 0.0127], ["C", 0.1688, 0.1659, 0.0142], ["C", 0.334, 0.4957, 0.0135], ["C", 0.4998, 0.8309, 0.0144], ["C", 0.5009, 0.3321, 0.0144], ["C", 0.6662, 0.665, 0.0136], ["C", 0.8336, 0.9973, 0.0123], ["C", 0.666, 0.1628, 0.0121], ["C", 0.8352, 0.5004, 0.0116], ["C", 0.9989, 0.8306, 0.0135], ["C", 0.0007, 0.3318, 0.0137], ["Si", 0.1659, 0.6657, 0.0539], ["Si", 0.3331, 0.9992, 0.0535], ["Si", 0.1671, 0.1666, 0.0542], ["Si", 0.3335, 0.4988, 0.054], ["Si", 0.5001, 0.8333, 0.0542], ["Si", 0.5, 0.3332, 0.0542], ["Si", 0.6667, 0.6664, 0.0539], ["Si", 0.8332, 0.9993, 0.0534], ["Si", 0.6662, 0.1655, 0.0533], ["Si", 0.8342, 0.5007, 0.0532], ["Si", 0.9995, 0.8325, 0.0537], ["Si", 0.0002, 0.3334, 0.0539], ["C", 0.1667, 0.5, 0.0672], ["C", 0.3333, 0.8333, 0.0672], ["C", 0.1667, 1.0, 0.0672], ["C", 0.3333, 0.3333, 0.0672], ["C", 0.5, 0.6667, 0.0672], ["C", 0.5, 0.1667, 0.0672], ["C", 0.6667, 0.5, 0.0672], ["C", 0.8333, 0.8333, 0.0672], ["C", 0.6667, 1.0, 0.0672], ["C", 0.8333, 0.3333, 0.0672], ["C", 0.0, 0.6667, 0.0672], ["C", 0.0, 0.1667, 0.0672], ["Si", 0.1667, 0.5, 0.1077], ["Si", 0.3333, 0.8333, 0.1077], ["Si", 0.1667, 1.0, 0.1077], ["Si", 0.3333, 0.3333, 0.1077], ["Si", 0.5, 0.6667, 0.1077], ["Si", 0.5, 0.1667, 0.1077], ["Si", 0.6667, 0.5, 0.1077], ["Si", 0.8333, 0.8333, 0.1077], ["Si", 0.6667, 1.0, 0.1077], ["Si", 0.8333, 0.3333, 0.1077], ["Si", 0.0, 0.6667, 0.1077], ["Si", 0.0, 0.1667, 0.1077], ["C", 0.1667, 0.6667, 0.1212], ["C", 0.3333, 0.0, 0.1212], ["C", 0.1667, 0.1667, 0.1212], ["C", 0.3333, 0.5, 0.1212], ["C", 0.5, 0.8333, 0.1212], ["C", 0.5, 0.3333, 0.1212], ["C", 0.6667, 0.6667, 0.1212], ["C", 0.8333, 0.0, 0.1212], ["C", 0.6667, 0.1667, 0.1212], ["C", 0.8333, 0.5, 0.1212], ["C", 0.0, 0.8333, 0.1212], ["C", 0.0, 0.3333, 0.1212], ["Si", 0.1667, 0.6667, 0.1616], ["Si", 0.3333, 0.0, 0.1616], ["Si", 0.1667, 0.1667, 0.1616], ["Si", 0.3333, 0.5, 0.1616], ["Si", 0.5, 0.8333, 0.1616], ["Si", 0.5, 0.3333, 0.1616], ["Si", 0.6667, 0.6667, 0.1616], ["Si", 0.8333, 0.0, 0.1616], ["Si", 0.6667, 0.1667, 0.1616], ["Si", 0.8333, 0.5, 0.1616], ["Si", 0.0, 0.8333, 0.1616], ["Si", 0.0, 0.3333, 0.1616], ["C", 1.0, 0.5, 0.175], ["C", 0.1667, 0.8333, 0.175], ["C", 0.0, 0.0, 0.175], ["C", 0.1667, 0.3333, 0.175], ["C", 0.3333, 0.6667, 0.175], ["C", 0.3333, 0.1667, 0.175], ["C", 0.5, 0.5, 0.175], ["C", 0.6667, 0.8333, 0.175], ["C", 0.5, 1.0, 0.175], ["C", 0.6667, 0.3333, 0.175], ["C", 0.8333, 0.6667, 0.175], ["C", 0.8333, 0.1667, 0.175], ["Si", 1.0, 0.5, 0.2155], ["Si", 0.1667, 0.8333, 0.2155], ["Si", 0.0, 0.0, 0.2155], ["Si", 0.1667, 0.3333, 0.2155], ["Si", 0.3333, 0.6667, 0.2155], ["Si", 0.3333, 0.1667, 0.2155], ["Si", 0.5, 0.5, 0.2155], ["Si", 0.6667, 0.8333, 0.2155], ["Si", 0.5, 1.0, 0.2155], ["Si", 0.6667, 0.3333, 0.2155], ["Si", 0.8333, 0.6667, 0.2155], ["Si", 0.8333, 0.1667, 0.2155], ["C", 0.1667, 0.6667, 0.229], ["C", 0.3333, 0.0, 0.229], ["C", 0.1667, 0.1667, 0.229], ["C", 0.3333, 0.5, 0.229], ["C", 0.5, 0.8333, 0.229], ["C", 0.5, 0.3333, 0.229], ["C", 0.6667, 0.6667, 0.229], ["C", 0.8333, 0.0, 0.229], ["C", 0.6667, 0.1667, 0.229], ["C", 0.8333, 0.5, 0.229], ["C", 0.0, 0.8333, 0.229], ["C", 0.0, 0.3333, 0.229], ["H", 0.1667, 0.6667, 0.2519], ["H", 0.3333, 0.0, 0.2519], ["H", 0.1667, 0.1667, 0.2519], ["H", 0.3333, 0.5, 0.2519], ["H", 0.5, 0.8333, 0.2519], ["H", 0.5, 0.3333, 0.2519], ["H", 0.6667, 0.6667, 0.2519], ["H", 0.8333, 0.0, 0.2519], ["H", 0.6667, 0.1667, 0.2519], ["H", 0.8333, 0.5, 0.2519], ["H", 0.0, 0.8333, 0.2519], ["H", 0.0, 0.3333, 0.2519], ["O", 0.1145, 0.4146, 0.9054], ["Ta", 0.6611, 0.6154, 0.831], ["O", 0.809, 0.1485, 0.6223], ["O", 0.7976, 0.8103, 0.9115], ["O", 0.491, 0.4909, 0.622], ["O", 0.1206, 0.6673, 0.6746], ["O", 0.6507, 0.3328, 0.9658], ["O", 0.9886, 0.1407, 0.7318], ["O", 0.6906, 0.9388, 0.6801], ["O", 0.4939, 0.6736, 0.9198], ["O", 0.7944, 0.0419, 0.8798], ["Ta", 0.1689, 0.8668, 0.7337], ["O", 0.8695, 0.7892, 0.836], ["O", 0.6431, 0.7452, 0.8584], ["O", 0.3057, 0.1636, 0.6205], ["Ta", 0.7548, 0.7648, 0.7632], ["O", 0.1898, 0.844, 0.6212], ["O", 0.5978, 0.1112, 0.6739], ["O", 0.2791, 0.5317, 0.7602], ["Ta", 0.2883, 0.0339, 0.802], ["O", 0.8317, 0.4312, 0.7016], ["O", 0.1732, 0.9785, 0.9178], ["O", 0.5785, 0.7537, 0.7752], ["Ta", 0.6619, 0.6766, 0.9376], ["O", 0.7623, 0.88, 0.7308], ["O", 0.4259, 0.8383, 0.6614], ["La", 0.8689, 0.56, 0.6569], ["Ta", 0.5194, 0.9535, 0.7027], ["O", 0.3414, 0.2874, 0.9191], ["O", 0.636, 0.3332, 0.7521], ["Ta", 0.1413, 0.1709, 0.644], ["O", 0.8348, 0.7881, 0.6773], ["Ta", 0.6764, 0.2194, 0.7782], ["Ta", 0.4122, 0.7145, 0.7526], ["O", 0.7303, 0.6284, 0.7933], ["Ta", 0.0089, 0.3272, 0.9412], ["O", 0.151, 0.8101, 0.9654], ["O", 0.8551, 0.1797, 0.9646], ["O", 0.7421, 0.3226, 0.8105], ["Ta", 0.9994, 0.2184, 0.8788], ["O", 0.3363, 0.6596, 0.9675], ["Ta", 0.9542, 0.1231, 0.7694], ["O", 0.0077, 0.4809, 0.963], ["Ta", 0.6637, 0.1245, 0.8965], ["O", 0.7594, 0.6316, 0.7376], ["O", 0.9617, 0.581, 0.83], ["Ta", 0.0823, 0.7913, 0.8449], ["O", 0.262, 0.7229, 0.9177], ["O", 0.1569, 0.3206, 0.965], ["O", 0.5081, 0.0158, 0.6193], ["La", 0.0938, 0.5721, 0.7877], ["O", 0.6797, 0.4806, 0.851], ["O", 0.0141, 0.0044, 0.6207], ["O", 0.8912, 0.3902, 0.7616], ["O", 0.1575, 0.325, 0.6217], ["Ta", 0.8466, 0.8773, 0.8715], ["La", 0.5865, 0.6569, 0.6583], ["O", 0.2401, 0.99, 0.8417], ["O", 0.5606, 0.2034, 0.9163], ["Ta", 0.82, 0.4857, 0.7368], ["O", 0.4586, 0.4965, 0.8223], ["O", 0.5902, 0.045, 0.736], ["O", 0.4856, 0.9642, 0.9643], ["O", 0.4817, 0.0875, 0.7939], ["O", 0.2982, 0.7957, 0.7609], ["O", 0.8925, 0.5052, 0.8871], ["Ta", 0.6496, 0.0115, 0.6438], ["O", 0.6524, 0.853, 0.6218], ["O", 0.4575, 0.7474, 0.7137], ["O", 0.9846, 0.1036, 0.6712], ["Ta", 0.4309, 0.8008, 0.9382], ["O", 0.6845, 0.3442, 0.6224], ["O", 0.0338, 0.1604, 0.9183], ["O", 0.641, 0.5079, 0.918], ["O", 0.7788, 0.1099, 0.7788], ["La", 0.4964, 0.2627, 0.6567], ["O", 0.9895, 0.8128, 0.8797], ["O", 0.0886, 0.28, 0.7927], ["O", 0.6446, 0.8121, 0.965], ["La", 0.2988, 0.5989, 0.8768], ["O", 0.0492, 0.9199, 0.7141], ["Ta", 0.2531, 0.3685, 0.8201], ["O", 0.8187, 0.6797, 0.9634], ["O", 0.0105, 0.0624, 0.8604], ["O", 0.2027, 0.3287, 0.8586], ["O", 0.2831, 0.2056, 0.8058], ["O", 0.219, 0.0054, 0.7619], ["Ta", 0.894, 0.9506, 0.6984], ["O", 0.1924, 0.7292, 0.8633], ["O", 0.9466, 0.3195, 0.8533], ["O", 0.3444, 0.1812, 0.9658], ["Ta", 0.1741, 0.1213, 0.9369], ["O", 0.6631, 0.2102, 0.8628], ["O", 0.2358, 0.5364, 0.8227], ["Ta", 0.2377, 0.7277, 0.6437], ["O", 0.1366, 0.8183, 0.8032], ["O", 0.6283, 0.4864, 0.6732], ["La", 0.0327, 0.719, 0.9239], ["O", 0.9204, 0.9344, 0.7792], ["O", 0.5159, 0.4978, 0.9649], ["Ta", 0.8274, 0.4165, 0.8532], ["O", 0.8516, 0.2492, 0.9121], ["O", 0.3277, 0.6464, 0.62], ["O", 0.3264, 0.929, 0.7079], ["O", 0.5313, 0.9319, 0.9054], ["O", 0.2754, 0.2256, 0.6726], ["O", 0.0317, 0.0117, 0.9661], ["Ta", 0.5189, 0.3297, 0.9368], ["O", 0.0233, 0.6705, 0.7432], ["O", 0.8162, 0.6755, 0.6218], ["O", 0.0349, 0.5458, 0.6222]]}, "definitions": "The barrier for holes is the channel's valence edge less the insulator's, and that for electrons is the insulator's conduction edge less the channel's. By our own rule, the glass's valence edge passes over one filled level for every 20 anions, which in oxides usually puts it 0.2 to 0.7 eV under the highest, and with nitrogen can put it further. Its conduction edge passes over up to as many empty levels that are spread over fewer than ten atoms.", "run_times": ["r²SCAN and HSE06 on the channel's crystal (8 atoms): 8 s on 16 vCPUs (Intel Xeon).", "melt, quench and vibrations of the glass with PET-MAD, 6 runs (99 atoms): 1,501 to 2,446 s each on 4 vCPUs (AMD EPYC).", "r²SCAN relaxation of the glass in the DFT code, 6 runs (99 atoms): 170 to 598 s each on 16 vCPUs (AMD EPYC, Intel Xeon).", "levels of the glass in the DFT code, once with HSE06 and twice with dielectric-dependent PBE0, 6 runs (99 atoms): 294 to 474 s each on 16 vCPUs (AMD EPYC, Intel Xeon).", "melt and quench of the insulator on the channel with PET-MAD, 10 runs (279 atoms): 674 to 2,924 s each on 16 vCPUs (AMD EPYC, Intel Xeon).", "r²SCAN relaxation of the stack in the DFT code, 10 runs (375 atoms): 217 to 398 s each on 16 vCPUs (AMD EPYC, Intel Xeon)."]}